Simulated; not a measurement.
{"formula": "Sc3IrAu2", "space_group": "P4/mmm", "property": "relaxed structure and formation energy", "method": {"name": "r²SCAN", "program": "our DFT code", "known_error": "On alloys and other crystals with few anions or none in our tests, it missed measured formation enthalpies by 0.05 eV per atom and volumes by 1.5% on average. Its competing phases and elements may have used any of our builds. Put on one zero, their energies agreed within 0.13 meV per atom in nine of ten, but about one magnetic run in fifty ended in another state."}, "notes": ["A learned potential took the relaxation's first steps, and DFT finished it. No distortion of lower symmetry was looked for, except any that an order of spins or orbitals brings, so the crystal may be unstable against one.", "The values with spin–orbit coupling rest on a further run, with no atom moved. All the others leave it out. In our tests on six compounds, our DFT code and VASP differed by 0.01 eV per atom on average in the coupling's effect on the formation energy.", "The hull is built from a list of measured and predicted phases of these elements, in the same method. Most of those were relaxed by a learned potential and then loosely by DFT, which in a few left the potential's cell as it was.", "In our tests the cohesive energies of 22 transition metals missed by 0.4 eV per atom on average, and a compound carries its elements' errors in proportion.", "The states at the Fermi level are averaged over about 0.1 eV.", "A label such as Sc1 counts that element's sites, in the structure's order.", "The formation energy is relative to hcp Sc (ferromagnetic in r²SCAN, unlike the real metal; the moments lower that metal by about 40 meV per Sc atom), fcc Ir and fcc Au.", "Our list of phases has no other structure of this formula, so none was compared."], "caution": "Some of these results are doubtful; see the notes after them.", "structure": {"cell": {"a": 3.281, "c": 10.257}, "sites": [["Sc", "1a", 0, 0, 0], ["Sc", "2g", 0, 0, 0.3453], ["Ir", "1d", 0.5, 0.5, 0.5], ["Au", "2h", 0.5, 0.5, 0.1736]], "relaxed_in": "r²SCAN", "before_relaxation": {"source": "a calculated one from the Alexandria database", "space_group": "P4/mmm", "cell": {"a": 3.342, "c": 10.099}, "sites": [["Sc", "1a", 0, 0, 0], ["Sc", "2g", 0, 0, 0.3468], ["Ir", "1d", 0.5, 0.5, 0.5], ["Au", "2h", 0.5, 0.5, 0.1721]]}}, "values": {"formation_energy_eV_per_atom": -0.934, "energy_above_hull_meV_per_atom": 15, "cohesive_energy_eV_per_atom": 5.28, "band_gap_eV": 0.0, "states_at_fermi_level_per_eV_per_atom": 0.6, "unenhanced_sommerfeld_coefficient_mJ_per_K2_per_mol_of_atoms": 1.41, "density_g_per_cm3": 10.84, "volume_Å3_per_atom": 18.41, "magnetic_order": "none", "formation_energy_with_spin_orbit_eV_per_atom": -0.951, "band_gap_with_spin_orbit_eV": 0.0, "states_at_fermi_level_with_spin_orbit_per_eV_per_atom": 0.58, "dimensions_of_bonding": 3, "is_polar": false, "nearest_neighbours_Å": {"Sc–Ir": 2.81, "Sc–Au": 2.91}, "neighbours": {"Sc1": "8 Au at 2.92 Å and 6 Sc (4 at 3.28 and 2 at 3.54 Å)", "Sc2": "4 Ir at 2.81 Å, 4 Au at 2.91 Å and 6 Sc (1 at 3.17, 4 at 3.28 and 1 at 3.54 Å)", "Ir": "8 Sc at 2.81 Å, 4 Ir at 3.28 Å and 2 Au at 3.35 Å", "Au": "8 Sc (4 at 2.91 and 4 at 2.92 Å), 4 Au at 3.28 Å and 1 Ir at 3.35 Å"}, "lowest_mixture_of_other_formulas": [{"formula": "ScAu", "space_group": "Cmcm", "share_of_atoms": 0.583, "formation_energy_eV_per_atom": -0.86, "structure_is_by_analogy": true}, {"formula": "Sc5Ir4Au", "space_group": "P4/mmm", "share_of_atoms": 0.417, "formation_energy_eV_per_atom": -1.073, "structure_is_from": "Alexandria"}], "energy_above_that_mixture_meV_per_atom": 15}, "notes_on_the_results": {"notes": ["In a separate calculation of its elastic constants at 0 K, a strain lowered the structure's energy, so it came out mechanically unstable. These values are for it undistorted.", "The ScAu in the mixture lies 5 meV per atom below a measured form, which is in space group Pm-3m (COD 1510291).", "Weak moments appear on a coarse mesh of k-points, but not on the finest."]}, "run_times": {"relaxation_and_ground_state": ["The learned potential PET-MAD, first guess at the structure, which DFT may not use (6 atoms): 12 s on 4 vCPUs (AMD EPYC).", "Our DFT code, r²SCAN single point, 16 runs: from 6 s (6 atoms, 288 k-points, light settings) to 52 s (6 atoms, 968 k-points, spin-polarised) on 4 vCPUs (AMD EPYC), summing to 6.1 min.", "Our DFT code, r²SCAN single point, 3 runs (spin-polarised): from 20 s (24 atoms, 121 k-points, light settings) to 48 s (12 atoms, 484 k-points) on 16 vCPUs (AMD EPYC), summing to 1.9 min.", "Our DFT code, r²SCAN relaxation, 4 runs (spin-polarised): from 11 s (6 atoms, 324 k-points, 5 steps) to 67 s (12 atoms, 484 k-points, 4 steps) on 16 vCPUs (AMD EPYC), summing to 1.7 min.", "Our DFT code, r²SCAN relaxation (6 atoms, 384 k-points, 4 steps): 13 s on 4 vCPUs (AMD EPYC).", "Our DFT code, r²SCAN single point with band energies (6 atoms, 392 k-points, bands at 196 k-points): 17 s on 4 vCPUs (AMD EPYC).", "Our DFT code, r²SCAN single point with density of states (6 atoms, 243 k-points, 1,944-point k-mesh for the density of states): 11 s on 4 vCPUs (AMD EPYC).", "Our DFT code, r²SCAN+SOC single point with density of states (6 atoms, 243 k-points, 1,944-point k-mesh for the density of states): 16 s on 16 vCPUs (AMD EPYC).", "Together these used 89 vCPU-minutes."]}}